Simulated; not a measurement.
{"formula": "LaPd2AlSn", "space_group": "P4/nmm", "property": "relaxed structure and formation energy", "method": {"name": "r²SCAN", "program": "dft", "known_error": "On alloys and other crystals with few anions or none in our tests, it missed measured formation enthalpies by 0.05 eV per atom and volumes by 1.5% on average. Its competing phases and elements may have used any of our builds. Put on one zero, their energies agreed within 0.13 meV per atom in nine of ten, but about one magnetic run in fifty ended in another state."}, "notes": ["A learned potential took the relaxation's first steps, and DFT finished it. No distortion of lower symmetry was looked for, except any that an order of spins or orbitals brings, so the crystal may be unstable against one.", "The values with spin–orbit coupling rest on a further run, with no atom moved. All the others leave it out.", "The hull is built from a list of measured and predicted phases of these elements, in the same method. Most of those were relaxed by a learned potential and then loosely by DFT, which in a few left the potential's cell as it was.", "In our tests the cohesive energies of 22 transition metals missed by 0.4 eV per atom on average, and a compound carries its elements' errors in proportion.", "The states at the Fermi level are averaged over about 0.1 eV.", "A label such as Pd1 counts that element's sites, in the structure's order.", "The formation energy is relative to double hcp La, fcc Pd (ferromagnetic in r²SCAN, unlike the real metal; the moments lower that metal by about 10 meV per Pd atom), fcc Al and grey Sn.", "Our list of phases has no other structure of this formula, so none was compared.", "r²SCAN puts grey tin, the reference for Sn, about 0.1 eV per atom too far below white tin, the metal (against the real difference in Mehl et al., arXiv:2010.07168). So a metal's formation energy can be about 0.1 eV too high for each Sn atom, as our fit to measured intermetallics also finds, with a wide scatter. That changes its energy above the hull only where elemental Sn is a competing phase."], "values": {"formation_energy_eV_per_atom": -0.867, "energy_above_hull_meV_per_atom": 95, "cohesive_energy_eV_per_atom": 4.66, "band_gap_eV": 0.0, "states_at_fermi_level_per_eV_per_atom": 0.59, "unenhanced_sommerfeld_coefficient_mJ_per_K2_per_mol_of_atoms": 1.38, "density_g_per_cm3": 7.8, "volume_Å3_per_atom": 21.19, "magnetic_order": "none", "formation_energy_with_spin_orbit_eV_per_atom": -0.865, "band_gap_with_spin_orbit_eV": 0.0, "states_at_fermi_level_with_spin_orbit_per_eV_per_atom": 0.58, "dimensions_of_bonding": 3, "is_polar": false, "nearest_neighbours_Å": {"Pd–Al": 2.47, "Pd–Sn": 2.74, "La–Pd": 3.34}, "neighbours": {"La": "8 Pd (4 at 3.34 and 4 at 3.42 Å), 4 Sn at 3.49 Å and 5 Al (4 at 3.49 and 1 at 3.55 Å)", "Pd1": "4 Al at 2.54 Å, 4 Pd at 3.23 Å and 4 La at 3.34 Å", "Pd2": "1 Al at 2.47 Å, 4 Sn at 2.74 Å and 4 La at 3.42 Å", "Al": "5 Pd (1 at 2.47 and 4 at 2.54 Å) and 5 La (4 at 3.49 and 1 at 3.55 Å)", "Sn": "4 Pd at 2.74 Å, 4 Sn at 3.23 Å and 4 La at 3.49 Å [distorted cuboctahedron]"}, "shortest_distances_of_other_pairs_Å": {"Al–Al": 3.91}, "lowest_mixture_of_other_formulas": [{"formula": "LaPdSn", "space_group": "P-62m", "share_of_atoms": 0.6, "formation_energy_eV_per_atom": -0.985, "structure_is_from": "the Materials Project"}, {"formula": "PdAl", "space_group": "P2_13", "share_of_atoms": 0.4, "formation_energy_eV_per_atom": -0.926, "structure_is_from": "the Materials Project"}], "energy_above_that_mixture_meV_per_atom": 95}, "structure": {"origin_choice": 2, "cell": {"a": 4.563, "c": 10.176}, "sites": [["La", "2c", 0.25, 0.25, 0.2403], ["Pd", "2a", 0.75, 0.25, 0], ["Pd", "2c", 0.25, 0.25, 0.6487], ["Al", "2c", 0.25, 0.25, 0.8911], ["Sn", "2b", 0.75, 0.25, 0.5]], "relaxed_in": "r²SCAN", "before_relaxation": {"source": "a calculated one from the Open Quantum Materials Database", "space_group": "P4/nmm", "origin_choice": 2, "cell": {"a": 4.555, "c": 10.285}, "sites": [["La", "2c", 0.25, 0.25, 0.239], ["Pd", "2a", 0.75, 0.25, 0], ["Pd", "2c", 0.25, 0.25, 0.652], ["Al", "2c", 0.25, 0.25, 0.891], ["Sn", "2b", 0.75, 0.25, 0.5]]}}, "notes_on_the_results": {"notes": ["No lower state came from starting with parallel or opposed spins."]}, "run_times": {"relaxation_and_ground_state": ["The learned potential PET-MAD, first guess at the structure, which DFT may not use (10 atoms): 8 s on 4 vCPUs (AMD EPYC).", "r²SCAN single point, 9 runs: from 11 s (10 atoms, 144 k-points, light settings) to 64 s (20 atoms, 72 k-points, spin-polarised, light settings) on 4 vCPUs (Intel Xeon), summing to 4.6 min.", "r²SCAN single point, 2 runs (20 atoms, 72 k-points, spin-polarised, light settings): 23 to 40 s each on 16 vCPUs (Intel Xeon).", "r²SCAN relaxation (10 atoms, 192 k-points, 6 steps): 13 s on 16 vCPUs (Intel Xeon).", "r²SCAN single point with band energies (10 atoms, 216 k-points, bands at 121 k-points): 9 s on 16 vCPUs (AMD EPYC).", "r²SCAN single point with density of states (10 atoms, 147 k-points, 1,176-point k-mesh for the density of states): 9 s on 16 vCPUs (Intel Xeon).", "r²SCAN+SOC single point with density of states (10 atoms, 147 k-points, 1,176-point k-mesh for the density of states): 57 s on 16 vCPUs (Intel Xeon).", "Together these used 59 vCPU-minutes."]}}